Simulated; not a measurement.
{"formula": "In2Si2O7", "space_group": "Fd-3m", "property": "band gap under pressure", "method": {"name": "r²SCAN, from cells of slightly less and more volume with the shape and atoms relaxed, at 0 K", "program": "dft", "known_error": "In our tests of r²SCAN on nine mostly stiff crystals without moments, the gap's dE/d ln V was on average 1.0 eV from the measured one and its dE/dP 7 meV per GPa, though a soft crystal's error per GPa can be many times that."}, "notes": ["The remaining notes are on the crystal's structure and ground state.", "A real form can lie above another if it is made at high pressure or temperature. DFT can also misrank two forms, as r²SCAN puts rutile above anatase, and hcp Co above bcc.", "The gap in r²SCAN is typically 20 to 30% too narrow, by our tests."], "caution": "The crystal's structure or ground state is in some doubt; see the notes after the results.", "values": {"gap_slope_with_pressure_meV_per_GPa": 32.5, "gap_slope_with_log_volume_eV": -8.55, "least_direct_gap_slope_with_log_volume_eV": -8.95, "hydrostatic_bulk_modulus_GPa": 263}, "structure": {"origin_choice": 2, "cell": {"a": 9.432}, "sites": [["In", "16c", 0, 0, 0], ["Si", "16d", 0.5, 0.5, 0.5], ["O", "8a", 0.125, 0.125, 0.125], ["O", "48f", 0.4289, 0.125, 0.125]], "relaxed_in": "r²SCAN", "starting_structure": "a measured one from the Crystallography Open Database"}, "ground_state": {"method": "r²SCAN", "program": "dft", "energy_above_hull_meV_per_atom": 113, "band_gap_eV": 2.67, "magnetic_order": "none"}, "notes_on_the_results": {"notes": ["With 2% less and more volume (steps of 0.02 in ln V), and the shape and atoms relaxed, the pressure changes by +5.49 and −5.03 GPa, which is a bulk modulus of 263 GPa.", "The r²SCAN gap changes by +172 meV when squeezed and by −171 meV when stretched, so dE/d ln V is −8.55 eV and dE/dP is 32.5 meV per GPa.", "The least direct gap changes by +179 meV when squeezed and by −179 meV when stretched, so its dE/d ln V is −8.95 eV and its dE/dP is 34.0 meV per GPa.", "The remaining notes are on the crystal's structure and ground state.", "The crystal lies 113 meV per atom above another structure of this formula, a measured one (COD 8101227) in space group C2/m."]}, "run_times": {"this_property": ["r²SCAN relaxation in a fixed cell, 3 runs (22 atoms, 6×6×6 k-mesh): from 3 s (1 step) to 10 s (3 steps) on 16 vCPUs (AMD EPYC), summing to 19 s.", "r²SCAN single point with band energies, 3 runs (22 atoms, 4×4×4 k-mesh, bands at 22 k-points): 9 to 12 s each on 4 vCPUs, summing to 32 s.", "Together these used 7.2 vCPU-minutes."]}}